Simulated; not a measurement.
{"molecule": "TiCpBr", "what": "The cross section and rate for the ionisation of bromo(cyclopentadienyl)titanium by electrons, with its polarisability, in the gas", "formula": "C5H5BrTi", "ligands": {"Cp": "cyclopentadienyl"}, "about": "Each species is calculated as one molecule in vacuum, in its lowest form found. Molecules are chosen to fill series, and some have never been made.", "series": ["The ions of MCpBr, in the gas", "The ions of TiBrX, in the gas", "The ions of TiCpX, in the gas", "The ions of TiCp₂₋ₙBrₙ, in the gas", "The ions of TiCpBrₙ, in the gas"], "method": {"structure": "The lowest form found of the neutral, a triplet, from starts that the learned potential OrbMol-v2 proposed. It was relaxed in ωB97X-D3(BJ), in PySCF.", "cross_section": "The binary-encounter-Bethe (BEB) model of Kim and Rudd (Phys. Rev. A 50, 3954), a formula with no fitted constant, on the binding and kinetic energies of Hartree–Fock orbitals from PySCF 2.15.1. Those are in def2-TZVP. The level with the largest share (90%) of the orbital that ωB97X-D3(BJ)'s ion lacks is moved to ωB97M-V's vertical ionisation energy, as is any that lies above that, and the others keep Hartree–Fock's energies, which are often too deep. The rates depend strongly on those levels, so they're rougher than the peak. It's the total over all the ions that a collision gives, but leaves out excitation followed by autoionisation. Orbitals of like energies are listed together. Atoms beyond Ne have that basis uncontracted, and SBKJC core potentials, after Huo and Kim (Chem. Phys. Lett. 319, 576). Ionisation from those cores is left out.", "on_G₀W₀'s_levels": "The same sum, on ωB97X-D3(BJ)'s orbitals in that basis, with their binding energies from PySCF's G₀W₀ (density-fitted, by analytic continuation), and with no level moved. Each estimates a band of the photoelectron spectrum, without spin–orbit coupling, though beyond about 20 eV a real band often breaks up into satellites. Levels that DFT puts deeper than 40 eV only keep DFT's energies, and are marked so. A level's make-up is Löwdin's, in the free atoms' orbitals. Each spin has levels of its own, which only roughly stand for the ion's multiplets.", "dipole_and_polarisability": "ωB97M-V without its VV10 term, in PySCF, with all electrons in x2c-TZVPPall and diffuse functions. The polarisability is the electronic part alone, from the dipole in small static fields."}, "checks_against_measurements": ["On 1 measured peak cross section of a transition metal's compound, BEB on Hartree–Fock's levels is off by 0.30 Å² (2.0%), but that is too few to judge. BEB on G₀W₀'s levels is off by 9.7%.", "The rates, and the cross sections away from the peak, aren't checked.", "On 23 measured first photoelectron bands of transition metals' compounds (mostly closed shells), G₀W₀ is off by a mean of 0.25 eV (2.6%) and at most 0.7 eV, which passes the limit of 5% that was set beforehand. Their deeper levels aren't checked.", "On 16 measured polarisabilities (of hydrides, halides, three metallocenes and OsO4), ωB97M-V is off by a mean of 0.31 Å³ (3.6%), which passes the limit of 6% that was set beforehand, as do its trends. It had no case like this one, so this counts as unchecked."], "vertical_ionisation_energy_eV": {"ωB97M-V": 6.94, "PBE0-D3(BJ)": 6.86, "r²SCAN-D4": 6.82, "B2GP-PLYP-D3(BJ)": 6.81, "CCSD(T)": 6.9}, "Hartree–Fock_orbitals_[binding_eV,kinetic_eV,electrons]": [[9.2, 66.6, 1, "moved to the ionisation energy"], [9.6, 30.2, 4], [10.6, 17.4, 4], [11.1, 99.5, 1], [11.4, 20.4, 1], [11.9, 38.8, 1], [14.8, 36.9, 4], [15.1, 26.2, 2], [15.6, 34.4, 4], [19.8, 26.3, 2], [20.7, 35.8, 4], [26.5, 13.9, 2], [26.7, 41.4, 4], [32.4, 39.0, 2], [46.6, 64.5, 3], [50.7, 64.8, 3], [76.9, 36.7, 1], [80.3, 36.7, 1], [306.0, 435.9, 10]], "BEB_cross_section_Å²": {"8 eV": 0.0967, "10 eV": 0.406, "12 eV": 1.71, "15 eV": 4.04, "20 eV": 7.98, "30 eV": 13.3, "50 eV": 17.4, "70 eV": 18.2, "100 eV": 17.5, "200 eV": 13.7, "500 eV": 8.04, "1000 eV": 4.87}, "its_peak": {"eV": 70, "Å²": 18.2}, "BEB_rate_coefficient_for_Maxwellian_electrons_m³_per_s": {"kT = 2 eV": {"value": 8.8e-16, "with_the_methods'_highest_and_lowest_ionisation_energies": [8.8e-16, 9.1e-16]}, "kT = 3 eV": {"value": 5.7e-15, "with_the_methods'_highest_and_lowest_ionisation_energies": [5.7e-15, 5.8e-15]}, "kT = 5 eV": {"value": 3.1e-14, "with_the_methods'_highest_and_lowest_ionisation_energies": [3.1e-14, 3.1e-14]}, "kT = 10 eV": {"value": 1.4e-13, "with_the_methods'_highest_and_lowest_ionisation_energies": [1.4e-13, 1.4e-13]}}, "on_G₀W₀'s_levels": {"G₀W₀_levels_[binding_eV,kinetic_eV,electrons,make-up]": [[7.0, 73.8, 1, "68% Ti 3d, 21% Ti 4s"], [7.8, 97.1, 1, "92% Ti 3d"], [9.6, 29.9, 4, "75% C 2p"], [10.1, 20.7, 2, "80% Br 4p"], [10.1, 23.1, 2, "69% Br 4p"], [10.8, 21.5, 1, "88% Br 4p"], [10.9, 27.7, 1, "80% Br 4p"], [13.7, 37.4, 4, "78% C 2p"], [13.9, 27.3, 2, "88% C 2p"], [14.3, 35.3, 4, "70% C 2p, 26% H 1s"], [18.1, 26.6, 2, "56% C 2p, 29% H 1s"], [18.6, 36.7, 4, "48% C 2p, 25% C 2s"], [22.5, 14.2, 2, "92% Br 4s"], [23.1, 42.3, 4, "54% C 2s, 29% C 2p"], [27.5, 39.7, 2, "62% C 2s, 24% C 2p"], [42.0, 64.2, 3, "98% Ti 3p", "DFT's"], [43.9, 64.6, 3, "99% Ti 3p", "DFT's"], [67.3, 36.5, 1, "98% Ti 3s", "DFT's"], [69.0, 36.6, 1, "98% Ti 3s", "DFT's"], [280.2, 435.4, 10, "99% C 1s", "DFT's"]], "BEB_cross_section_Å²": {"8 eV": 0.0886, "10 eV": 0.485, "12 eV": 2.11, "15 eV": 4.82, "20 eV": 9.24, "30 eV": 15.2, "50 eV": 19.6, "70 eV": 20.3, "100 eV": 19.5, "200 eV": 15.2, "500 eV": 8.85, "1000 eV": 5.35}, "its_peak": {"eV": 68, "Å²": 20.3}, "BEB_rate_coefficient_for_Maxwellian_electrons_m³_per_s": {"kT = 2 eV": 1e-15, "kT = 3 eV": 6.7e-15, "kT = 5 eV": 3.6e-14, "kT = 10 eV": 1.6e-13}, "agreement": "Its first level, at 7.03 eV, is 1% above ωB97M-V's vertical ionisation energy. Its peak is 12% above that on Hartree–Fock's levels, and its rate at kT = 3 eV is 18% above theirs."}, "in_ωB97M-V": {"dipole_moment_D": 3.59, "mean_polarisability_Å³": 15.8}, "atoms_in_ωB97X-D3(BJ)_Å": "Ti 0.000 0.000 0.000; C -0.473 -0.422 2.232; C -1.398 0.566 1.813; C -2.229 -0.004 0.824; C -1.825 -1.342 0.626; C -0.738 -1.606 1.496; H 0.287 -0.300 2.991; H -1.454 1.581 2.181; H -3.024 0.504 0.296; H -2.268 -2.042 -0.069; H -0.218 -2.549 1.597; Br 1.631 0.658 -1.669", "run_times": ["ωB97X-D3(BJ) relaxations of a neutral species, with its vibrations, and its single points in four functionals and with spin–orbit coupling, and its ions at that structure, its Hartree–Fock orbitals and its dipole in small fields, in PySCF (12 atoms): 3,177 s on 8 vCPUs (AMD EPYC).", "ωB97X-D3(BJ) single points of a neutral and its cation, with the neutral's Hartree–Fock orbitals and G0W0 levels, in PySCF (12 atoms): 224 s on 8 vCPUs (Intel Xeon)."]}